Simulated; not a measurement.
{"formula": "Sr2Au2Ga", "space_group": "C2/c", "property": "relaxed structure and formation energy", "method": {"name": "r²SCAN", "program": "dft", "known_error": "On alloys and other crystals with few anions or none in our tests, it missed measured formation enthalpies by 0.05 eV per atom and volumes by 1.5% on average. Its competing phases and elements may have used any of our builds. Put on one zero, their energies agreed within 0.13 meV per atom in nine of ten, but about one magnetic run in fifty ended in another state."}, "notes": ["A learned potential took the relaxation's first steps, and DFT finished it. No distortion of lower symmetry was looked for, except any that an order of spins or orbitals brings, so the crystal may be unstable against one.", "The values with spin–orbit coupling rest on a further run, with no atom moved. All the others leave it out.", "The hull is built from a list of measured and predicted phases of these elements, in the same method. Most of those were relaxed by a learned potential and then loosely by DFT, which in a few left the potential's cell as it was.", "In our tests the cohesive energies of 22 transition metals missed by 0.4 eV per atom on average, and a compound carries its elements' errors in proportion.", "The states at the Fermi level are averaged over about 0.1 eV.", "The formation energy is relative to fcc Sr (ferromagnetic in r²SCAN, unlike the real metal; the moments lower that metal by about 8 meV per Sr atom), fcc Au and α-Ga.", "Our list of phases has no other structure of this formula, so none was compared."], "structure": {"cell": {"a": 10.7, "b": 6.045, "c": 8.253, "beta": 103.96}, "sites": [["Sr", "8f", 0.1509, 0.1334, 0.1506], ["Au", "8f", 0.1294, 0.3701, 0.4937], ["Ga", "4e", 0, 0.6396, 0.25]], "relaxed_in": "r²SCAN", "before_relaxation": {"source": "a calculated one, made by putting other elements into a structure from the Materials Project or the Crystallography Open Database and relaxing it with the learned potential PET-OMat", "space_group": "C2/c", "cell": {"a": 10.908, "b": 6.083, "c": 8.299, "beta": 104.52}, "sites": [["Sr", "8f", 0.149, 0.1359, 0.148], ["Au", "8f", 0.1314, 0.3715, 0.492], ["Ga", "4e", 0, 0.6429, 0.25]]}}, "values": {"formation_energy_eV_per_atom": -0.697, "energy_above_hull_meV_per_atom": 67, "cohesive_energy_eV_per_atom": 3.35, "band_gap_eV": 0.0, "states_at_fermi_level_per_eV_per_atom": 0.64, "unenhanced_sommerfeld_coefficient_mJ_per_K2_per_mol_of_atoms": 1.51, "density_g_per_cm3": 8.19, "volume_Å3_per_atom": 25.9, "magnetic_order": "none", "formation_energy_with_spin_orbit_eV_per_atom": -0.704, "band_gap_with_spin_orbit_eV": 0.0, "states_at_fermi_level_with_spin_orbit_per_eV_per_atom": 0.62, "dimensions_of_bonding": 3, "is_polar": false, "nearest_neighbours_Å": {"Au–Ga": 2.7, "Sr–Au": 3.23}, "neighbours": {"Sr": "6 Au at 3.23 to 3.29 Å, 4 Ga (2 at 3.58, 1 at 3.63 and 1 at 3.64 Å) and 5 Sr at 3.83 to 3.96 Å", "Au": "2 Ga at 2.70 and 2.79 Å, 2 Au at 2.94 and 3.21 Å and 6 Sr at 3.23 to 3.29 Å", "Ga": "4 Au (2 at 2.70 and 2 at 2.79 Å) and 8 Sr (4 at 3.58, 2 at 3.63 and 2 at 3.64 Å) [icosahedron]"}, "lowest_mixture_of_other_formulas": [{"formula": "SrAuGa", "space_group": "Imm2", "share_of_atoms": 0.6, "formation_energy_eV_per_atom": -0.726, "structure_is_from": "OQMD"}, {"formula": "SrAu", "space_group": "P2_1/m", "share_of_atoms": 0.4, "formation_energy_eV_per_atom": -0.822, "structure_is_from": "the Materials Project"}], "energy_above_that_mixture_meV_per_atom": 67}, "notes_on_the_results": {"notes": ["No lower state came from starting with parallel spins."]}, "run_times": {"relaxation_and_ground_state": ["The learned potential PET-MAD, first guess at the structure, which DFT may not use (10 atoms): 16 s on 4 vCPUs (Intel Xeon).", "r²SCAN single point, 5 runs (10 atoms): from 11 s (45 k-points, spin-polarised) to 37 s (320 k-points) on 4 vCPUs, summing to 95 s.", "r²SCAN relaxation, 2 runs (10 atoms): 40 s (320 k-points, 5 steps) and 42 s (144 k-points, 6 steps) on 4 vCPUs.", "r²SCAN single point with band energies (10 atoms, 192 k-points, bands at 252 k-points): 65 s on 4 vCPUs (Intel Xeon 6975P-C).", "r²SCAN single point with density of states (10 atoms, 75 k-points, 600-point k-mesh for the density of states): 17 s on 4 vCPUs (Intel Xeon 6975P-C).", "r²SCAN+SOC single point with density of states (10 atoms, 75 k-points, 600-point k-mesh for the density of states): 4 s on one H100 GPU.", "Together these used 18 vCPU-minutes and 4 s of an H100."]}}